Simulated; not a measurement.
{"formula": "CaZn2F6", "space_group": "C2/m", "property": "spin–orbit splittings at the band edges", "method": {"name": "r²SCAN with spin–orbit coupling", "program": "dft", "known_error": "In our tests on 11 semiconductors with no atom heavier than tellurium, r²SCAN's split-off energies were typically 5% under the measured ones (in Carrier and Wei, arXiv:cond-mat/0403409), while its gaps are usually too narrow, and its spin splittings have had only one test against measurement (Sakano et al., arXiv:1205.3005)."}, "notes": ["The bands, and so the gap, were made self-consistent with spin–orbit coupling, with no atom moved.", "The crystal has an inversion, which with time reversal keeps every level twofold, so no band's spins are split.", "Coordinates of k are in the reciprocal axes of the conventional cell.", "The remaining notes are on the crystal's structure and ground state.", "The gap of a halide in r²SCAN is typically 25 to 35% too narrow, by our tests."], "caution": "The crystal's structure or ground state is in some doubt; see the notes after the results.", "values": {"r²SCAN_gap_without_the_coupling_eV": 5.14, "r²SCAN_gap_with_the_coupling_eV": 5.13, "valence_top_at": "near k = (0, 0.42, 0.5)", "conduction_bottom_at": "Γ", "valence_spin_splitting_meV": 0, "valence_spin_splitting_coefficient_α_eV_Å": 0, "conduction_spin_splitting_meV": 0, "conduction_spin_splitting_coefficient_α_eV_Å": 0}, "structure": {"cell": {"a": 10.235, "b": 3.87, "c": 7.086, "beta": 119.73}, "sites": [["Ca", "2a", 0, 0, 0], ["Zn", "4i", 0.1737, 0, 0.6054], ["F", "4i", 0.0161, 0, 0.693], ["F", "4i", 0.2829, 0, 0.4074], ["F", "4i", 0.3526, 0, 0.8966]], "relaxed_in": "r²SCAN", "starting_structure": "a calculated one from the Alexandria database"}, "ground_state": {"method": "r²SCAN", "program": "dft", "energy_above_hull_meV_per_atom": 37, "magnetic_order": "none"}, "notes_on_the_results": {"notes": ["Without the coupling, neither edge is a threefold level that lies clear of the other bands, so no split-off energy is given.", "The remaining notes are on the crystal's structure and ground state.", "Another structure of this formula, one from Alexandria in space group P-31m, lies 20 meV per atom below the crystal."]}, "run_times": {"this_property": ["r²SCAN+SOC single point with band energies (9 atoms, 100 k-points, with a search for the band edges over many further k-points): 12 s on 16 vCPUs (AMD EPYC)."]}}